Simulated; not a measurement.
{"formula": "SmIr4B4", "space_group": "P4_2/n", "property": "optical response and colour of a metal", "method": {"name": "r²SCAN", "program": "our DFT code", "known_error": "In our tests on 21 metals, its reflectance near 633 nm missed the measured one by 4 percentage points in the median, but by 19 to 28 in copper, TiN and AuAl₂, and in an earlier test by 38 in VN."}, "notes": ["The spectrum is that of independent particles, without local fields or spin–orbit coupling. The free electrons' damping isn't calculated, but taken as 0.1 eV. The transitions between bands are smeared by 0.1 eV, and their lifetimes, which would smooth peaks and dips, are left out.", "A reflectance is a flat surface's at normal incidence, and the colour is that of its mirror reflection in daylight. They and ε are means over polarisations. The film is free-standing and has that mean ε, and the sunlight is AM1.5G. The sphere is far smaller than the wavelength, and a value for a range is a mean over photon energy.", "The 4f electrons of Sm are held in the core, so every transition from or to them is missing.", "The lowest plasmon is taken as the first energy at which ε₁ rises through zero with an ε₂ under 2, or under 5 if that zero is sharp. The strongest peak of energy loss can lie far higher. Over 8 eV ε₁ often grazes zero, so the plasmon can be many eV wide, and another zero could have counted. Its energy hasn't been tested against measurement.", "The remaining notes are on the crystal's structure and ground state.", "Sm is calculated as trivalent, with its 4f electrons held in the core, so their moment and levels are left out. Its PAW file is pslibrary's, regenerated with an added f projector that was set by agreement with VASP.", "The ground state's values with spin–orbit coupling are our DFT code's without it, plus the changes that VASP finds in r²SCAN, since our DFT code can't add it with our PAW files that hold 4f electrons in the core."], "values": {"unscreened_plasma_energy_of_free_electrons_eV": 2.46, "least_unscreened_plasma_energy_over_polarisations_eV": 1.69, "polarisation_of_plasmon_and_onset": "along c", "lowest_plasmon_eV": 20.82, "interband_onset_eV": null, "reflectance_percent": {"450 nm": 45, "550 nm": 49, "633 nm": 47, "650 nm": 47}, "permittivity_at_633_nm": {"ε1": 11, "ε2": 19}, "interband_ε2": {"0.5 eV": 46, "0.75 eV": 32, "1 eV": 18, "1.25 eV": 19, "1.5 eV": 18, "2 eV": 19, "3 eV": 14, "5 eV": 10}, "colour_CIELAB": {"L*": 75, "a*": -1, "b*": 3, "C*": 3}, "sunlight_absorbed_by_an_opaque_piece_percent": 51, "daylight_through_a_10_nm_film_percent": 23, "width_of_hyperbolic_range_eV": 0.0, "absorption_of_a_small_sphere_in_water_um2_per_um3": {"400 to 700 nm": 11, "700 to 1350 nm": 4.9}, "mean_interband_ε2_from_800_to_2500_nm": 25}, "structure": {"origin_choice": 2, "cell": {"a": 7.637, "c": 3.962}, "sites": [["Sm", "2a", 0.25, 0.25, 0.25], ["Ir", "8g", 0.09, 0.6408, 0.1401], ["B", "8g", 0.0282, 0.9076, 0.1416]], "relaxed_in": "r²SCAN", "starting_structure": "a calculated one from the Materials Project"}, "ground_state": {"method": "r²SCAN", "program": "our DFT code", "energy_above_hull_meV_per_atom": 0, "magnetic_order_without_4f_moments": "none"}, "notes_on_the_results": {"notes": ["The free electrons' plasma energy is 2.46 eV (1.7 across c and 3.5 along c). The plasmon is given for light polarised along c, where the crystal conducts best. That polarisation's ε₁ first rises through zero at 1.17 eV, but with an ε₂ of 20 that is too damped to count as a plasmon. The lowest zero that is sharp, or has little loss, is the plasmon at 20.82 eV.", "For light polarised along c, the ε₂ of the transitions between bands is already over 1 at 0.3 eV, the lowest energy that is looked at, so no onset is given. A clear window, in which it stays under 1 just above the plasmon, is looked for only where the plasmon lies under 5 eV.", "At 633 nm, depending on the polarisation, it reflects 49% across c and 44% along c, a contrast of 5 points.", "The absorption of a small sphere of it in water has no strong, clear peak between 0.5 and 5 eV, but rises to 46 μm² per μm³ by 5 eV. The sphere's plasmon needs ε₁ near −3.5 and a small ε₂.", "From 0.3 eV, the lowest energy that is looked at, to 1.16 eV, ε₁ is negative for one polarisation and positive for another, and that is the widest of several such stretches. But to count as hyperbolic it has to be larger in size than ε₂ in both, and no such range is 0.05 eV wide. Within that stretch it comes nearest at 0.90 eV, where ε is 12 + 20i across c and −16 + 26i along c."]}, "run_times": {"this_property": ["Our DFT code, r²SCAN single point with independent-particle optics (18 atoms, 252 k-points, 123 empty bands): 35 min on 16 vCPUs (AMD EPYC)."]}}